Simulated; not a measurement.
{"property": "formation energy and charge levels of a defect in a 2D semiconductor or insulator", "host": "monolayer HfS₂ (1T)", "formula": "HfS2", "defect": "Ni on a site of S", "symbol": "Ni_S", "series": ["Atoms on a site of S, in monolayer HfS₂, with what is put in changing", "Monolayers with Ni on the site of an anion, with the host changing"], "method": "Plane-wave PAW DFT in our DFT code, on a free-standing monolayer that repeats only in its plane, with no symmetry and no vibrations. r²SCAN+rVV10 made 78 rough relaxations in a cell of 36 sites at one k-point, from different sites, remade bonds, random moves and net spins, and from the lowest neutral shapes among 120 relaxations in the learned potential PET-MAD and in another. r²SCAN+rVV10 relaxed the lowest few at each charge in the main cell of 108 sites at Γ, and HSE06, which has no dispersion here, relaxed the lowest few of those, and each charge's shape at the next. r²SCAN+rVV10 also tried HSE06's lowest. rev-vdW-DF2 relaxed only r²SCAN+rVV10's lowest, or failing that HSE06's. Each of these three functionals has its own lattice, which is held. Forces were brought under 0.025 eV/Å. The charges from −2 to +2 were tried. The screened hybrid is a single point on HSE06's structure. It is r²SCAN with a share of exact exchange that follows the sheet's calculated screening, from 10% at short range to 100% at long range. Spin–orbit coupling is only in the values that name it, which are single points with any moment along the normal. Each listed charge's lowest state in the main cell was tested by our DFT code's search for lower electronic states. A charged cell is corrected to a lone defect by our own form of the dielectric-slab correction (after Komsa and others, Phys. Rev. X 4, 031044), with r²SCAN+rVV10's static polarisabilities and the far atoms' potentials.", "lab_check_and_known_error": "This kind missed its lab check for levels, sites and ionisation energies, and passed it for the type of doping. The levels were measured by tunnelling in Mo and W dichalcogenides on substrates, while these sheets are free, and are themselves uncertain by 0.1 to 0.35 eV. With spin–orbit shifts added, HSE06's one-electron levels missed 21 measured depths by 0.30 eV on average (14% of the gap, against a mark of 10%), mostly by being shallower, and ordered 87% of clearly different pairs rightly. Its charge transition levels missed 12 by 0.29 eV (15%), the screened hybrid's by 0.27 (14%), and both ordered only 55% rightly. HSE06 had the measured type of doping in 24 of 26 cases, and the site, shape or spin in 10 of 14, some of them measured on thicker crystals, and two hosts' ionisation energies missed by 3% on average. Before doubtful measurements were set aside those were 25 of 29, 10 of 15 and, for three hosts, 6%. No formation energy was checked against a measurement. In r²SCAN+rVV10, and mostly in Mo and W dichalcogenides, a cell about twice as large moved formation energies and levels by 0.02 eV on average (under 1% of the mean energy or gap), though a shallow carrier's can move by 0.2. In that functional VASP repeated 49 formation energies to 0.02 eV on average (0.7% of their mean size), and 99 levels to under 0.01 eV (0.3% of the gap). In 59 cases from across this kind, a search with three times the starts found an HSE06 state that was over 0.1 eV lower (4% of a typical gap) at 10 of 195 charges, by up to 0.85 eV, though at none in a Mo or W dichalcogenide.", "definitions": "A defect counts as named while its guests stay near their sites and no other atom leaves its own by most of a bond. Other defects of the same atoms, such as swaps, weren't searched in full. Charge transition levels are thermodynamic, between the lowest shapes and spins found at each charge, and include the weakly screened energy of charging a sheet in vacuum. Of the band gaps, only the screened hybrid's and G₀W₀'s have that energy too, so a level just beyond another method's edge (a negative depth) can be inside a free sheet's gap. The screened hybrid's depths can be a few tenths of an eV too large, as its gap is mostly wider than G₀W₀'s and lacks spin–orbit coupling. A substrate or a dielectric would narrow the gap, and make donors and acceptors shallower. A carrier spreads over the cell if its mean weight on the outer half of the atoms is over 60% of that on all. A charge that is only such a carrier isn't counted, and a method that doesn't hold a charge has no value for its levels. A defect that is positive at mid-gap acts as a donor, and one that is negative as an acceptor, while a neutral one may still be a deep trap. There two charges are given where a level lies within 0.1 eV, and a neutral defect's spread carrier counts as given up. The screening length is 2π times the in-plane polarisability. One-electron levels are Kohn–Sham eigenvalues above that method's valence band, aligned by the far atoms with no charge correction. They're among the ten bands on either side of the last filled one, less those that spread over the cell. Without spin or spin–orbit coupling each holds two electrons. HSE06's solid reservoirs have r²SCAN+rVV10's cells, which are scaled to its own minimum unless they hold layers, chains or molecules. In a limit that is rich in one of the host's elements, the monolayer sets the other's, and no further compound is considered. A method in which the monolayer is unstable against its elements has no such limits. Heights count from the bent sheet, and nearest atoms are in Å from the defect's middle, with z along the normal. Moments are Hirshfeld's. A small v is a vacancy.", "notes": ["The functionals differ over magnetic metals, and HSE06 suits them least, so formation energies from metallic Ni are less sure, though the levels don't rest on that. In HSE06, r²SCAN+rVV10 and rev-vdW-DF2 that metal has 0.9, 0.7 and 0.6 μB, and a cohesion of 3.4, 4.8 and 4.9 eV an atom.", "At the charge +1 the atoms ended as another defect than HSE06's, or didn't settle, in r²SCAN+rVV10, rev-vdW-DF2 and r²SCAN+rVV10 with spin–orbit coupling, so those values are left out.", "At the charge -1, HSE06 didn't hold a further electron at the defect.", "At the charge -2, r²SCAN+rVV10 didn't hold a further electron at the defect.", "The charge +3 wasn't tried, and may be stable too."], "host_values": {"lattice_constants_Å": {"HSE06": [3.649], "r²SCAN+rVV10": [3.633], "rev-vdW-DF2": [3.629]}, "bonds_in_HSE06_Å": {"Hf–S": [2.55]}, "band_gap_eV": {"HSE06": 2.18, "screened hybrid": 3.05, "r²SCAN+rVV10": 1.63, "rev-vdW-DF2": 1.22, "r²SCAN+rVV10 with spin–orbit coupling": 1.56, "G₀W₀ from r²SCAN, on HSE06's structure": 3.04}, "valence_band_from_the_vacuum_eV": {"HSE06": -7.06, "screened hybrid": -7.5, "r²SCAN+rVV10": -6.71, "rev-vdW-DF2": -6.52, "r²SCAN+rVV10 with spin–orbit coupling": -6.64}, "static_screening_length_in_r²SCAN+rVV10_Å": 101.8, "carriers_trapped_by_the_perfect_sheet": {"about": "In the same cells and methods, the sheet with no defect was searched for a pair of holes or of electrons that traps itself, from joined atoms and broken bonds, and in HSE06 for a single carrier, from a few distortions. A positive depth means that they are lower trapped than in the band, and a negative one that the state is metastable. No barrier to trapping was calculated, and none of this was checked against a measurement.", "states": [{"carriers": "two holes", "structure_in_HSE06": "Of the host's atoms, these have drawn together: S–S from 3.65 to 2.09 Å. Of the host's atoms, these have drawn apart: Hf–S from 2.55 to 3.66 Å (×2). The sheet bends by 0.2 Å across the cell.", "transition": "(+2/0)", "above_the_valence_band_eV": {"HSE06": -0.27, "screened hybrid": 0.06, "r²SCAN+rVV10": -0.7}}]}, "formation_energy_eV_per_formula_unit": {"HSE06": -5.32, "r²SCAN+rVV10": -5.21, "rev-vdW-DF2": -4.72}}, "formation_energy_when_neutral_eV": {"from fcc Ni and α-S": {"HSE06": 4.11, "r²SCAN+rVV10": 4.29, "rev-vdW-DF2": 3.64}, "on the two limits": "They are lower bounds, since a guest's own compounds with the host's elements may form first, which can raise them by several eV.", "Hf-rich, with Ni from fcc Ni": {"HSE06": 1.45, "r²SCAN+rVV10": 1.68, "rev-vdW-DF2": 1.28}, "S-rich, with Ni from fcc Ni": {"HSE06": 4.11, "r²SCAN+rVV10": 4.29, "rev-vdW-DF2": 3.64}}, "charge_with_the_Fermi_level_at_mid_gap": {"HSE06": "+1", "screened hybrid": "+1"}, "charges_stable_within_the_gap": {"HSE06": [2, 1, 0], "screened hybrid": [2, 1, 0]}, "charge_transition_levels": [{"transition": "(+2/+1)", "caution": "Some of these results are doubtful; see the notes after them.", "from_the_vacuum_eV": {"HSE06": -6.19, "screened hybrid": -6.21}, "above_the_valence_band_eV": {"HSE06": 0.87, "screened hybrid": 1.29}, "below_the_conduction_band_eV": {"HSE06": 1.32, "screened hybrid": 1.77}, "notes_on_the_results": {"caution": ["At the charge +2 the same atoms were 0.7 eV lower as another defect, in r²SCAN+rVV10, which isn't counted. At the charge +1 the same atoms were 0.4 eV lower as another defect, in r²SCAN+rVV10's rough search, which isn't counted."]}}, {"transition": "(+1/0)", "caution": "Some of these results are doubtful; see the notes after them.", "from_the_vacuum_eV": {"HSE06": -5.48, "screened hybrid": -5.86}, "above_the_valence_band_eV": {"HSE06": 1.58, "screened hybrid": 1.64}, "below_the_conduction_band_eV": {"HSE06": 0.6, "screened hybrid": 1.42}, "notes_on_the_results": {"caution": ["At the charge +1 the same atoms were 0.4 eV lower as another defect, in r²SCAN+rVV10's rough search, which isn't counted."]}}], "agreement_of_the_methods": "HSE06, r²SCAN+rVV10 and rev-vdW-DF2 agree on the sign of the formation energy from the elements, and span 0.65 eV, or 15% of the largest. HSE06 and screened hybrid agree on its charge at mid-gap. From the vacuum, the 2 functionals' (+2/+1) levels span 0.02 eV, or 1% of HSE06's gap. From the vacuum, the 2 functionals' (+1/0) levels span 0.38 eV, or 17% of HSE06's gap.", "states": [{"charge": 2, "method": "HSE06", "net_spin_μB": 2, "structure": "One Ni lies 0.40 Å beyond the sheet's outer plane of atoms, bridging two atoms, with 2 S at 2.30 Å and 3 Hf at 2.89 (×2) and 3.26 Å. A site of S is empty, and around it Hf–Hf is 3.88 and 3.99 (×2) Å, against 3.65 Å in the perfect sheet. The sheet bends by 0.3 Å across the cell.", "largest_moments_μB": ["Ni 1.29", "Hf 0.14", "Hf 0.14", "Hf 0.07", "S 0.05", "S 0.05"], "Bader_charges_e": ["Ni +0.20"], "one_electron_levels_in_the_gap_eV": {"HSE06": ["0.75: up, filled, 37% on S, 32% on Hf, 31% on Ni", "1.95: down, empty, 45% on Hf, 31% on S, 24% on Ni"], "r²SCAN+rVV10 with spin–orbit coupling": ["0.42: filled", "1.15: empty", "1.26: empty"]}, "charge_correction_eV": 1.95, "nearest_atoms": ["Ni 0.70 -0.41 1.59", "S 1.07 -2.64 1.20", "S 2.82 0.39 1.20", "Hf -0.69 -1.84 -0.50", "Hf 1.25 1.52 -0.50", "Hf -2.74 1.58 -0.39", "Hf 3.00 -1.73 -0.31", "S 1.15 -0.67 -1.78", "S -2.40 -2.64 1.19", "S 1.09 3.40 1.19", "S -2.50 3.45 1.24", "S -4.24 0.44 1.24", "S -0.74 2.49 -1.64", "S -2.52 -0.60 -1.64"]}, {"charge": 1, "method": "HSE06", "net_spin_μB": 1, "structure": "One Ni lies 0.19 Å outwards and 1.12 Å sideways from a site of S, with 2 S at 2.52 and 2.55 Å and 3 Hf at 2.70 (×2) and 3.52 Å. From it, that site's other neighbours are 1 Hf at 3.62 Å. The sheet bends by 0.3 Å across the cell.", "largest_moments_μB": ["Ni 1.02"], "Bader_charges_e": ["Ni -0.17"], "one_electron_levels_in_the_gap_eV": {"HSE06": ["0.68: up, filled, 36% on S, 33% on Ni, 31% on Hf", "0.77: down, filled, 36% on Ni, 33% on S, 31% on Hf"]}, "charge_correction_eV": 0.5, "nearest_atoms": ["Ni 0.00 0.00 1.33", "S 0.75 -2.40 1.13", "S 2.48 0.55 1.13", "Hf 0.90 1.65 -0.61", "Hf -1.00 -1.60 -0.61", "Hf -2.84 1.63 -0.22", "S 0.91 -0.53 -1.91", "S 0.83 3.55 1.12", "S -2.67 -2.50 1.12", "Hf 2.69 -1.55 -0.34", "S -2.71 3.62 1.31", "S -4.50 0.53 1.30", "S -1.07 2.70 -1.71", "S -2.88 -0.43 -1.71"], "next_states_found": [{"higher_by_eV": {"HSE06": 0.0}, "net_spin_μB": 1, "structure": "One Ni lies 0.25 Å outwards and 0.17 Å sideways from a site of S, with 3 Hf at 2.75 and 2.94 (×2) Å. The sheet bends by 0.2 Å across the cell."}]}, {"charge": 0, "method": "HSE06", "net_spin_μB": 0, "structure": "One Ni lies on a site of S, with 3 Hf at 2.58 Å. The sheet bends by 0.2 Å across the cell.", "Bader_charges_e": ["Ni -0.71"], "one_electron_levels_in_the_gap_eV": {"HSE06": ["0.09: filled, 48% on S, 31% on Ni, 21% on Hf"], "r²SCAN+rVV10 with spin–orbit coupling": []}, "nearest_atoms": ["Ni 0.00 0.00 1.29", "Hf 0.00 -2.04 -0.27", "Hf 1.78 1.03 -0.26", "Hf -1.78 1.03 -0.26", "S 1.77 -3.07 1.29", "S -1.77 -3.07 1.29", "S 3.55 0.01 1.29", "S -1.78 3.08 1.29", "S 1.78 3.08 1.29", "S -3.55 0.01 1.29", "S 1.87 -1.07 -1.67", "S -1.87 -1.07 -1.67", "S 0.00 2.16 -1.67"], "next_states_found": [{"higher_by_eV": {"HSE06": 0.36}, "net_spin_μB": 2, "structure": "One Ni lies 0.19 Å outwards and 1.13 Å sideways from a site of S, with 2 S at 2.52 and 2.54 Å and 3 Hf at 2.70 (×2) and 3.51 Å. From it, that site's other neighbours are 1 Hf at 3.63 Å. The sheet bends by 0.3 Å across the cell."}]}], "run_times": ["r²SCAN+rVV10 single point in our DFT code (36 atoms): 14 s on 4 vCPUs (AMD EPYC).", "r²SCAN+rVV10 rough relaxations of the search, up to eight in turn, in our DFT code, 21 runs (36 atoms): 51 to 1,407 s each on 4 vCPUs (AMD EPYC 9755, AMD EPYC 9845).", "relaxations with a learned potential, and not DFT (36 atoms): 2 s on one shared H100.", "relaxations with the learned potential PET-MAD, and not DFT (36 atoms): 57 s on 16 vCPUs (AMD EPYC).", "r²SCAN+rVV10 single point in our DFT code, 5 runs (108 atoms): 43 to 187 s each on 16 vCPUs (AMD EPYC, AMD EPYC 9755, Intel Xeon 6975P-C).", "r²SCAN+rVV10 relaxation in our DFT code, 10 runs (108 atoms): 145 to 1,347 s each on 16 vCPUs (AMD EPYC 9755, Intel Xeon 6975P-C).", "HSE06 single point in our DFT code (108 atoms): 17 s on one H200.", "HSE06 relaxation in our DFT code, 13 runs (108 atoms): 17 to 62 s each on one H100.", "HSE06 search for a lower electronic state in our DFT code, 4 runs (108 atoms): 64 to 105 s each on one H100.", "r²SCAN+rVV10 search for a lower electronic state in our DFT code, 3 runs (108 atoms): 550 to 919 s each on 16 vCPUs (AMD EPYC 9755, Intel Xeon 6975P-C).", "screened hybrid single point in our DFT code (108 atoms): 38 s on one H200.", "screened hybrid single point with a search for a lower electronic state in our DFT code, 3 runs (108 atoms): 64 to 191 s each on one H100.", "rev-vdW-DF2 single point in our DFT code (108 atoms): 30 s on 16 vCPUs (AMD EPYC).", "rev-vdW-DF2 relaxation with a search for a lower electronic state in our DFT code, 3 runs (108 atoms): 131 to 386 s each on 16 vCPUs (AMD EPYC 9755).", "r²SCAN+rVV10 spin–orbit single point in our DFT code (108 atoms): 22 s on one H100.", "r²SCAN+rVV10 spin–orbit single point with a search for a lower electronic state in our DFT code, 3 runs (108 atoms): 22 to 90 s each on one H100."]}